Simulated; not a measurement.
{"formula": "Ba2Ca2P2O", "space_group": "I4/mmm", "property": "electric field gradients and quadrupole couplings", "method": {"name": "r²SCAN+rVV10", "program": "dft", "known_error": "In our tests on 74 crystals, 83 quadrupole couplings of various elements lay typically 10% from the measured ones, and within 25% four times in five, though small ones can be far off."}, "notes": ["The gradients are for atoms at rest. Vzz is the tensor's principal value of largest size. A coupling is the size of eQVzz/h, for the isotope's tabulated quadrupole moment Q (Stone, IAEA, INDC(NDS)-0833, 2021)."], "caution": "The crystal's structure or ground state is in some doubt; see the notes after the results.", "structure": {"cell": {"a": 4.629, "c": 16.609}, "sites": [["Ba", "4e", 0, 0, 0.1706], ["Ca", "4c", 0, 0.5, 0], ["P", "4e", 0, 0, 0.3759], ["O", "2a", 0, 0, 0]], "relaxed_in": "r²SCAN+rVV10", "starting_structure": "a calculated one, made by putting other elements into a structure from the Materials Project or the Crystallography Open Database and relaxing it with the learned potential PET-OMat"}, "values": {"sites": {"Ba": {"Vzz_1e21_V_per_m2": -1.71, "asymmetry": 0.0, "isotope": "137Ba", "quadrupole_coupling_size_MHz": 9.78, "highest_NQR_line_MHz": 4.89}, "Ca": {"Vzz_1e21_V_per_m2": -5.36, "asymmetry": 0.08, "isotope": "43Ca", "quadrupole_coupling_size_MHz": 5.29, "highest_NQR_line_MHz": 1.13}, "P": {"Vzz_1e21_V_per_m2": -0.128, "asymmetry": 0.0}, "O": {"Vzz_1e21_V_per_m2": 1.57, "asymmetry": 0.0, "Vzz_axis": "along c", "isotope": "17O", "quadrupole_coupling_size_MHz": 0.97, "highest_NQR_line_MHz": 0.291}}}, "ground_state": {"method": "r²SCAN+rVV10", "program": "dft", "energy_above_hull_meV_per_atom": 0, "magnetic_order": "none"}, "notes_on_the_results": {"notes": ["By Löwdin's projections, O's p orbital along the axis of Vzz holds 1.66 electrons, and the two across it 1.69 each on average. These counts move charge from anions to cations, so they compare only between sites with like neighbours, and to about 0.03 electron. In our tests an imbalance of under 0.2 electron followed the gradient poorly.", "The remaining notes are on the crystal's structure and ground state.", "At its size, the gap in r²SCAN+rVV10 is typically 20 to 40% too narrow, by our tests, and can be under half the real one."]}, "run_times": {"this_property": ["r²SCAN+rVV10 single point with electric field gradients (7 atoms, 243 k-points): 6 s on 4 vCPUs (AMD EPYC).", "r²SCAN+rVV10 single point (7 atoms, 243 k-points): 9 s on 4 vCPUs (AMD EPYC).", "Together these used 60 vCPU-seconds."]}}